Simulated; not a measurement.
{"formula": "SrPt4ZnSb", "space_group": "R-3", "property": "Mössbauer parameters", "of": {"nucleus": "121Sb"}, "method": {"name": "r²SCAN", "program": "dft", "known_error": "In our tests its isomer shifts missed 16 measured ones by 0.5 mm/s on average, and its quadrupole couplings missed 83 measured ones of various elements, three of them Sb's, by 10% in the median."}, "notes": ["The parameters are for atoms at rest. Velocities are for the γ ray of 37.13 keV. The coupling is eQVzz, for the ground level's tabulated quadrupole moment Q of −543 mb (Stone, IAEA, INDC(NDS)-0833, 2021).", "The isomer shift is against InSb, from the density at the nucleus by a straight line that is fitted to the measured shifts of 16 sites. In our tests that line put InSb itself at +0.47 mm/s, and not at zero. How well it ranks similar crystals hasn't been tested.", "Spin–orbit coupling is left out, which can move the gradients at and beside Pt and Sb. In our tests it moved some heavy elements' by next to nothing, and Bi's in Bi₂Se₃ by over half."], "structure": {"cell": {"a": 5.453, "c": 30.312}, "sites": [["Sr", "3a", 0, 0, 0], ["Sr", "3b", 0, 0, 0.5], ["Pt", "6c", 0, 0, 0.1881], ["Pt", "18f", 0.0006, 0.4556, 0.0689], ["Zn", "6c", 0, 0, 0.3334], ["Sb", "6c", 0, 0, 0.1048]], "relaxed_in": "r²SCAN", "starting_structure": "a calculated one, made by putting other elements into a structure from the Materials Project or the Crystallography Open Database and relaxing it with the learned potential PET-OMat"}, "values": {"sites": {"Sb": {"isomer_shift_mm_per_s": 0.27, "quadrupole_coupling_mm_per_s": 13.41, "Vzz_1e21_V_per_m2": -30.6, "asymmetry": 0, "Vzz_axis": "along c (towards a neighbouring Pt)"}}}, "ground_state": {"method": "r²SCAN", "program": "dft", "energy_above_hull_meV_per_atom": 19, "magnetic_order": "none"}, "notes_on_the_results": {"notes": ["By Löwdin's projections, Sb's valence shell holds 1.57 s and 3.21 p electrons, of which the p orbital along the axis of Vzz holds 1.20 electrons, and the two across it 1.00 each on average. These counts move charge from anions to cations, so they compare only between sites with like neighbours, and to about 0.03 electron. In our tests such counts followed large changes of a gradient, but not always those of about 10%. In a few test crystals an s electron was worth about −19 mm/s of shift, and a p electron +1."]}, "run_times": {"this_property": ["r²SCAN single point with electric field gradients, 2 runs (14 atoms): 14 s (392 k-points) and 24 s (864 k-points) on 16 vCPUs (AMD EPYC).", "r²SCAN single point (14 atoms, 392 k-points): 17 s on 16 vCPUs (AMD EPYC).", "Together these used 15 vCPU-minutes."]}}